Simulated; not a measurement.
{"series": "Permittivity and gap: perovskite SrTiO₃ with 1 M for Ti in 4 formula units, as a (110) film at +2% biaxial strain", "what_changes": "M", "about": "These values are gathered from the members' own records, and the series may have further members that aren't given here. A pair of members is compared in the methods that have both. The methods disagree on it if two put it in opposite orders, each by more than any stated margin, and it's otherwise too close to tell if one is within that margin. Signs are counted likewise. A percentage is null where the mean size is within the margin. Agreement between methods doesn't show that they're right.", "quantities": [{"quantity": "1000 over the static permittivity normal to the film", "methods_and_checks": ["DFT in VASP at 0 K, in small ordered cells, from structures that the learned potential PET-MAD proposed. Each functional has its own relaxations. A ferroelectric cell's permittivity is that of one frozen domain. So a dopant or strain that makes it more polar can lower it here, and yet raise it at room temperature, by bringing the Curie point nearer. No such permittivity has a check against measurements. Of the checks against measurements that bear on such cells, r²SCAN+rVV10 passed 2 and missed 4, as the members' records say. It missed the check of changes with doping and alloying. A doped cell is one arrangement in one shape of cell, either of which can decide the sign of a change. Undoped SrTiO₃ is slightly ferroelectric here in r²SCAN+rVV10 and PBEsol, but not in the LDA, so a change that undoes this can raise its permittivity. The real crystal isn't polar even when cold, because of its ions' quantum motion, which is left out here."], "members": [{"member": "Hf", "note": "By formal charges, its ions' shifts give a polarisation in µC/cm² of 15.5 in r²SCAN+rVV10, 17.2 in PBEsol and 13.7 in the LDA. Its own record lists a doubt.", "r²SCAN+rVV10": 14.0, "PBEsol": 12.7, "LDA": 8.6}, {"member": "Zr", "note": "By formal charges, its ions' shifts give a polarisation in µC/cm² of 16.6 in r²SCAN+rVV10, 18.2 in PBEsol and 14.6 in the LDA. Its own record lists a doubt.", "r²SCAN+rVV10": 13.4, "PBEsol": 11.9, "LDA": 8.6}], "agreement": {"margin": 0.3, "all methods": {"on_each_member's_sign": {"agree": 2, "disagree": 0}, "on_each_pair's_order": {"agree": 0, "disagree": 0, "too_close_to_tell": 1}}, "PBEsol against r²SCAN+rVV10": {"on_each_member's_sign": {"agree": 2, "disagree": 0}, "on_each_pair's_order": {"agree": 1, "disagree": 0}, "mean_difference": -1.4, "mean_absolute_difference_as_percent_of_the_mean_size": 10.2, "mean_absolute_difference_in_changes_between_members_as_percent_of_their_mean_size": 33.3}, "LDA against r²SCAN+rVV10": {"on_each_member's_sign": {"agree": 2, "disagree": 0}, "on_each_pair's_order": {"agree": 0, "disagree": 0, "too_close_to_tell": 1}, "mean_difference": -5.1, "mean_absolute_difference_as_percent_of_the_mean_size": 37.2, "mean_absolute_difference_in_changes_between_members_as_percent_of_their_mean_size": 100.0}}}, {"quantity": "1000 over the mean static permittivity", "methods_and_checks": ["DFT in VASP at 0 K, in small ordered cells, from structures that the learned potential PET-MAD proposed. Each functional has its own relaxations. A ferroelectric cell's permittivity is that of one frozen domain. So a dopant or strain that makes it more polar can lower it here, and yet raise it at room temperature, by bringing the Curie point nearer. No such permittivity has a check against measurements. Of the checks against measurements that bear on such cells, r²SCAN+rVV10 passed 2 and missed 4, as the members' records say. It missed the check of changes with doping and alloying. A doped cell is one arrangement in one shape of cell, either of which can decide the sign of a change. Undoped SrTiO₃ is slightly ferroelectric here in r²SCAN+rVV10 and PBEsol, but not in the LDA, so a change that undoes this can raise its permittivity. The real crystal isn't polar even when cold, because of its ions' quantum motion, which is left out here."], "members": [{"member": "Hf", "note": "By formal charges, its ions' shifts give a polarisation in µC/cm² of 15.5 in r²SCAN+rVV10, 17.2 in PBEsol and 13.7 in the LDA. Its own record lists a doubt.", "r²SCAN+rVV10": 15.4, "PBEsol": 14.1, "LDA": 10.4}, {"member": "Zr", "note": "By formal charges, its ions' shifts give a polarisation in µC/cm² of 16.6 in r²SCAN+rVV10, 18.2 in PBEsol and 14.6 in the LDA. Its own record lists a doubt.", "r²SCAN+rVV10": 15.0, "PBEsol": 13.2, "LDA": 10.8}], "agreement": {"margin": 0.4, "all methods": {"on_each_member's_sign": {"agree": 2, "disagree": 0}, "on_each_pair's_order": {"agree": 0, "disagree": 0, "too_close_to_tell": 1}}, "PBEsol against r²SCAN+rVV10": {"on_each_member's_sign": {"agree": 2, "disagree": 0}, "on_each_pair's_order": {"agree": 0, "disagree": 0, "too_close_to_tell": 1}, "mean_difference": -1.55, "mean_absolute_difference_as_percent_of_the_mean_size": 10.2, "mean_absolute_difference_in_changes_between_members_as_percent_of_their_mean_size": 125.0}, "LDA against r²SCAN+rVV10": {"on_each_member's_sign": {"agree": 2, "disagree": 0}, "on_each_pair's_order": {"agree": 0, "disagree": 0, "too_close_to_tell": 1}, "mean_difference": -4.6, "mean_absolute_difference_as_percent_of_the_mean_size": 30.3, "mean_absolute_difference_in_changes_between_members_as_percent_of_their_mean_size": 200.0}}}, {"quantity": "the permittivity between fields of ±1 MV/cm normal to the film", "methods_and_checks": ["DFT in VASP at 0 K, in small ordered cells, from structures that the learned potential PET-MAD proposed. Each functional has its own relaxations. Of the checks against measurements that bear on such cells, r²SCAN+rVV10 passed none and missed 1, as the members' records say. A doped cell is one arrangement in one shape of cell, either of which can decide the sign of a change."], "members": [{"member": "Hf", "note": "The field switches it in PBEsol and the LDA. Its own record lists a doubt.", "r²SCAN+rVV10": 136.0, "PBEsol": 147.0, "LDA": 172.0}, {"member": "Zr", "note": "The field switches it in PBEsol and the LDA. Its own record lists a doubt.", "r²SCAN+rVV10": 143.0, "PBEsol": 155.0, "LDA": 183.0}], "agreement": {"margin": 4.3, "all methods": {"on_each_member's_sign": {"agree": 2, "disagree": 0}, "on_each_pair's_order": {"agree": 1, "disagree": 0}}, "PBEsol against r²SCAN+rVV10": {"on_each_member's_sign": {"agree": 2, "disagree": 0}, "on_each_pair's_order": {"agree": 1, "disagree": 0}, "mean_difference": 11.5, "mean_absolute_difference_as_percent_of_the_mean_size": 8.2, "mean_absolute_difference_in_changes_between_members_as_percent_of_their_mean_size": 14.3}, "LDA against r²SCAN+rVV10": {"on_each_member's_sign": {"agree": 2, "disagree": 0}, "on_each_pair's_order": {"agree": 1, "disagree": 0}, "mean_difference": 38.0, "mean_absolute_difference_as_percent_of_the_mean_size": 27.2, "mean_absolute_difference_in_changes_between_members_as_percent_of_their_mean_size": 57.1}}}, {"quantity": "the gap, in eV", "methods_and_checks": ["DFT in VASP at 0 K, in small ordered cells, from structures that the learned potential PET-MAD proposed. Each functional has its own relaxations, but for the hybrids and any G₀W₀, which are on the r²SCAN+rVV10 structures. Of the checks against measurements that bear on such cells, HSE06 passed 1 and missed none, as the members' records say. A doped cell is one arrangement in one shape of cell, either of which can decide the sign of a change."], "members": [{"member": "Hf", "note": "Its own record lists a doubt.", "r²SCAN+rVV10": 2.77, "PBEsol": 2.43, "LDA": 2.2, "HSE06": 3.91, "dielectric-dependent hybrid": 4.05}, {"member": "Zr", "note": "Its own record lists a doubt.", "r²SCAN+rVV10": 2.8, "PBEsol": 2.46, "LDA": 2.23, "HSE06": 3.95, "dielectric-dependent hybrid": 4.07}], "agreement": {"margin": 0.02, "all methods": {"on_each_member's_sign": {"agree": 2, "disagree": 0}, "on_each_pair's_order": {"agree": 0, "disagree": 0, "too_close_to_tell": 1}}, "PBEsol against r²SCAN+rVV10": {"on_each_member's_sign": {"agree": 2, "disagree": 0}, "on_each_pair's_order": {"agree": 1, "disagree": 0}, "mean_difference": -0.34, "mean_absolute_difference_as_percent_of_the_mean_size": 12.2, "mean_absolute_difference_in_changes_between_members_as_percent_of_their_mean_size": 0.0}, "LDA against r²SCAN+rVV10": {"on_each_member's_sign": {"agree": 2, "disagree": 0}, "on_each_pair's_order": {"agree": 1, "disagree": 0}, "mean_difference": -0.57, "mean_absolute_difference_as_percent_of_the_mean_size": 20.5, "mean_absolute_difference_in_changes_between_members_as_percent_of_their_mean_size": 0.0}, "HSE06 against r²SCAN+rVV10": {"on_each_member's_sign": {"agree": 2, "disagree": 0}, "on_each_pair's_order": {"agree": 1, "disagree": 0}, "mean_difference": 1.15, "mean_absolute_difference_as_percent_of_the_mean_size": 41.1, "mean_absolute_difference_in_changes_between_members_as_percent_of_their_mean_size": 33.3}, "dielectric-dependent hybrid against r²SCAN+rVV10": {"on_each_member's_sign": {"agree": 2, "disagree": 0}, "on_each_pair's_order": {"agree": 0, "disagree": 0, "too_close_to_tell": 1}, "mean_difference": 1.28, "mean_absolute_difference_as_percent_of_the_mean_size": 45.8, "mean_absolute_difference_in_changes_between_members_as_percent_of_their_mean_size": 33.3}}}]}